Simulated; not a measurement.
{"material": "amorphous SiO₂/largely crystalline HfO₂ with an oxide layer of 75% Ce and 25% Al", "family": "dipole layers between amorphous silica and largely crystalline hafnia", "design": {"dopant": "Al", "codopant": "Ce", "share": 75}, "added_cations_1e14_per_cm2": {"Al": 1.81, "Ce": 5.44}, "method": "Learned potentials made this structure. NEP89 quenched the two films, and PET-MAD relaxed them, and then, with every mass set to 25 u, melted the middle of the stack at 5000 K, held it at 3200 K for 4.5 ps, cooled it to 1400 K in 9 ps and then to 100 K, and relaxed it. r²SCAN at 500 eV (PAW, Γ point, dipole correction) then relaxed it for up to 12 steps, towards 0.12 eV/Å. Atoms tagged 0 stayed where the potentials put them, and those tagged 2 moved as one body. The undoped stacks' and crystalline oxides' values were calculated beforehand in the DFT code, with the same PAW files. A threshold shift is the vacuum step of a blank, which is the same stack with a layer of HfO₂, less this stack's.", "check_against_measurements": "This method missed its check: for six elements, differences between mean shifts were 0.32 V off, where 0.25 was allowed and predicting no change gives 0.44. That supports a large change's direction, and not its size. The other quantities are unchecked. Measured with Al alone, in other stacks: +40 mV for each 10¹⁴/cm² (Suarez-Segovia et al., IEEE Electron Device Letters), and +0.12 V for 0.56 nm of its oxide (Zheng et al., IEEE Transactions on Electron Devices, 2022). No measured shift was compared for Ce.", "limits": "There is no silicon channel, gate metal or fixed charge, and the layer was put at the interface by hand. The potentials have no explicit long-range electrostatics. PET-MAD's energies favour large dipoles more than r²SCAN's do, so it probably exaggerates differences between layers. The slab's free faces can set its gap. The melt's height is fixed by an assumed volume for each oxide, which the added thickness mostly repeats.", "note": "This is one small glass. Its step scatters from glass to glass by 0.6 to 1.2 V, depending on the layer, so only the mean of many is a prediction. A state's shares are as the DFT code divides it among the atoms, and another division would give other shares.", "zero_of_the_shifts": "The blank only adds HfO₂ to HfO₂, which should shift nothing, yet its vacuum step lies 0.26 ± 0.05 V from that of the stack with no layer, for an unknown cause. So the zero of these shifts is unsure by about that much, and those from the blank were mostly more negative than the measured ones.", "threshold_shift_of_all_cells_V": {"mean": -0.369, "standard_error": 0.062, "cells": 121, "mean_from_the_stack_with_no_layer": -0.102}, "r2SCAN": {"vacuum_step_hafnia_less_silica_eV": -1.16, "slab_gap_eV": 1.663, "highest_filled_state_shares": {"Si": 0.01, "O": 0.94, "Hf": 0.03, "Ce": 0.03, "Al": 0.0}, "lowest_empty_state_shares": {"Si": 0.0, "O": 0.04, "Hf": 0.0, "Ce": 0.96, "Al": 0.0}, "threshold_shift_V": -0.38, "largest_force_left_eV_per_angstrom": 0.099, "dopants": {"Al": {"effective_coordination_number": 4.46, "oxygen_bond_angstrom": 1.814, "share_of_its_oxygens_on_Si": 0.25, "share_of_its_oxygens_on_Hf": 0.38}, "Ce": {"effective_coordination_number": 5.28, "oxygen_bond_angstrom": 2.262, "share_of_its_oxygens_on_Si": 0.46, "share_of_its_oxygens_on_Hf": 0.54}}, "Si_O_Si_bridges": 41, "oxygens_on_one_Si": 14, "O_O_bonds": 0}, "structure_from_the_learned_potentials": {"cell_angstrom": [10.5, 10.5, 30.0], "elements": "Si O Si O O O O Si Si Si O Si Si O O O O O Si O O O Si Si O O Si O O Si Si O Si O O O O O Si O O Si O O O O O Si Si O O O O Si Si O O O O O O Si Si O O O O Si O Si O O O Hf Hf O Hf Hf O Hf Hf O O O O O O O O O Hf Hf Hf O O O O O O O Hf Hf Hf Hf O O O O Hf O O O Hf O O Hf O O O O O Hf O O O O O Hf O O O O Hf O Hf Hf Hf Hf O O O O O Hf O Ce O O O Ce Al O Ce O O O O Ce O O Al Ce O O Ce O O", "tags": "11111001000011011001110101010110000100111000010100101100000111001011101122211121121121111122211112121112121211111212221211212212111211111211122111111111111111111111111", "positions_angstrom": [[6.37, 6.896, 9.927], [10.492, 5.191, 16.705], [1.665, 4.348, 10.893], [1.134, 8.507, 11.382], [7.199, 0.385, 10.096], [4.228, 0.771, 6.277], [3.615, 0.023, 8.631], [9.973, 6.208, 10.304], [8.544, 1.323, 6.393], [1.654, 8.799, 6.897], [7.317, 7.693, 6.374], [6.32, 3.353, 6.429], [7.219, 9.89, 14.251], [7.016, 3.215, 10.416], [10.498, 6.438, 8.818], [2.346, 5.662, 18.28], [8.963, 4.958, 10.208], [3.289, 8.769, 6.728], [4.272, 9.977, 7.246], [6.676, 8.395, 10.42], [9.757, 9.335, 12.846], [5.842, 0.01, 14.905], [1.027, 1.058, 6.108], [5.73, 3.019, 9.446], [3.034, 5.487, 8.294], [4.614, 2.087, 10.138], [7.544, 6.204, 7.017], [9.338, 7.584, 10.876], [8.376, 9.32, 8.257], [7.681, 4.53, 11.086], [8.642, 4.694, 14.007], [3.107, 3.1, 7.403], [0.102, 6.146, 7.238], [7.594, 2.522, 5.844], [7.888, 10.376, 5.977], [7.363, 5.282, 14.85], [9.104, 5.886, 6.71], [1.35, 9.315, 8.439], [3.761, 0.99, 10.977], [9.722, 10.254, 10.235], [0.683, 5.641, 11.27], [2.081, 4.222, 7.938], [1.308, 1.248, 7.714], [0.946, 4.78, 6.931], [2.177, 1.953, 5.33], [1.508, 3.13, 11.894], [8.712, 1.345, 8.037], [6.387, 9.841, 11.083], [7.343, 9.203, 6.977], [6.665, 4.953, 6.436], [8.181, 4.176, 12.56], [1.139, 9.95, 5.85], [4.779, 10.178, 11.12], [3.968, 5.538, 9.6], [8.544, 0.18, 9.161], [5.803, 9.532, 7.369], [6.145, 2.661, 7.907], [0.892, 7.412, 6.589], [7.179, 6.339, 8.595], [6.706, 5.833, 11.11], [1.399, 3.809, 9.364], [10.108, 9.022, 11.29], [2.012, 0.276, 8.825], [4.918, 3.121, 5.592], [3.134, 5.079, 10.91], [10.025, 1.533, 5.748], [2.218, 0.791, 10.354], [1.252, 4.904, 15.676], [5.122, 4.48, 9.296], [3.613, 2.255, 6.103], [4.752, 6.938, 9.699], [6.887, 9.866, 12.629], [2.095, 9.685, 22.821], [9.101, 8.013, 23.951], [0.362, 5.577, 22.343], [9.558, 7.727, 17.903], [9.109, 2.611, 21.708], [5.277, 1.368, 16.369], [9.11, 4.587, 22.849], [3.799, 4.411, 19.009], [6.059, 4.546, 16.271], [7.352, 6.768, 24.079], [7.412, 3.76, 21.076], [3.615, 8.782, 20.422], [5.599, 1.621, 23.526], [7.425, 8.401, 14.873], [7.329, 1.217, 21.6], [0.03, 2.68, 17.863], [1.994, 0.562, 19.453], [4.492, 7.378, 18.291], [3.842, 0.286, 23.358], [7.343, 0.285, 23.37], [5.598, 8.022, 23.945], [4.579, 5.763, 15.945], [3.898, 3.683, 21.198], [4.731, 3.4, 17.518], [5.893, 9.497, 19.698], [3.854, 9.208, 24.661], [9.308, 5.274, 19.27], [9.102, 1.617, 23.542], [9.332, 7.472, 19.933], [0.563, 4.525, 18.58], [10.49, 0.107, 19.748], [3.862, 5.58, 22.342], [3.638, 6.17, 20.446], [2.1, 1.621, 23.524], [8.536, 0.267, 14.687], [2.09, 7.114, 22.145], [7.437, 4.784, 19.021], [3.744, 1.198, 21.536], [1.847, 8.192, 17.864], [5.569, 1.692, 19.875], [2.082, 2.732, 21.688], [5.612, 4.594, 22.838], [0.634, 6.174, 20.33], [0.341, 0.283, 23.368], [5.592, 7.114, 22.139], [3.851, 6.766, 24.082], [3.983, 0.666, 17.824], [0.347, 9.203, 24.67], [7.023, 0.784, 17.487], [7.264, 0.496, 19.47], [7.341, 9.206, 24.67], [6.364, 2.72, 15.438], [2.111, 4.591, 22.84], [0.352, 6.762, 24.088], [7.14, 6.01, 17.393], [7.366, 5.578, 22.341], [0.306, 3.673, 21.264], [0.514, 8.711, 20.269], [2.038, 3.634, 16.378], [5.6, 9.686, 22.809], [4.028, 0.154, 19.744], [5.585, 5.139, 19.608], [3.383, 7.176, 16.653], [5.381, 7.497, 20.005], [5.638, 2.641, 21.713], [2.098, 8.017, 23.95], [0.076, 10.432, 17.725], [9.193, 3.405, 14.814], [0.381, 1.183, 21.543], [9.104, 7.11, 22.143], [9.095, 9.681, 22.824], [2.164, 7.496, 19.803], [7.4, 6.703, 20.316], [8.564, 6.995, 15.926], [3.407, 1.374, 15.338], [0.372, 1.247, 15.319], [3.66, 8.869, 15.714], [3.681, 9.852, 13.932], [10.304, 10.161, 14.409], [8.654, 9.483, 19.812], [1.842, 2.328, 13.866], [7.618, 3.476, 17.585], [10.415, 8.666, 15.468], [3.078, 7.802, 13.223], [2.144, 3.274, 19.425], [1.872, 1.573, 17.315], [1.585, 10.136, 13.816], [9.015, 1.627, 19.821], [0.333, 8.762, 17.191], [8.775, 2.041, 16.349], [3.51, 1.346, 12.538], [1.189, 4.375, 14.14], [1.176, 7.404, 13.303], [1.873, 6.402, 15.46], [9.577, 6.051, 14.062]]}, "structure_after_r2SCAN": {"cell_angstrom": [10.5, 10.5, 30.0], "elements": "Si O Si O O O O Si Si Si O Si Si O O O O O Si O O O Si Si O O Si O O Si Si O Si O O O O O Si O O Si O O O O O Si Si O O O O Si Si O O O O O O Si Si O O O O Si O Si O O O Hf Hf O Hf Hf O Hf Hf O O O O O O O O O Hf Hf Hf O O O O O O O Hf Hf Hf Hf O O O O Hf O O O Hf O O Hf O O O O O Hf O O O O O Hf O O O O Hf O Hf Hf Hf Hf O O O O O Hf O Ce O O O Ce Al O Ce O O O O Ce O O Al Ce O O Ce O O", "tags": "11111001000011011001110101010110000100111000010100101100000111001011101122211121121121111122211112121112121211111212221211212212111211111211122111111111111111111111111", "positions_angstrom": [[6.355, 6.908, 9.917], [10.573, 5.396, 16.539], [1.62, 4.368, 10.86], [1.187, 8.524, 11.244], [7.19, 0.41, 10.062], [4.228, 0.771, 6.277], [3.615, 0.023, 8.631], [9.96, 6.243, 10.293], [8.544, 1.323, 6.393], [1.654, 8.799, 6.897], [7.317, 7.693, 6.374], [6.32, 3.353, 6.429], [7.326, 10.055, 14.17], [7.013, 3.24, 10.419], [10.498, 6.438, 8.818], [2.445, 5.909, 18.142], [8.954, 4.995, 10.167], [3.289, 8.769, 6.728], [4.272, 9.977, 7.246], [6.649, 8.416, 10.399], [9.892, 9.38, 12.784], [5.967, 0.231, 14.791], [1.027, 1.058, 6.108], [5.742, 3.048, 9.43], [3.034, 5.487, 8.294], [4.61, 2.11, 10.067], [7.544, 6.204, 7.017], [9.346, 7.629, 10.861], [8.376, 9.32, 8.257], [7.686, 4.565, 11.056], [8.792, 4.837, 13.894], [3.107, 3.1, 7.403], [0.102, 6.146, 7.238], [7.594, 2.522, 5.844], [7.888, 10.376, 5.977], [7.539, 5.471, 14.73], [9.104, 5.886, 6.71], [1.35, 9.315, 8.439], [3.77, 1.042, 10.93], [9.743, 10.29, 10.209], [0.677, 5.681, 11.247], [2.081, 4.222, 7.938], [1.308, 1.248, 7.714], [0.946, 4.78, 6.931], [2.177, 1.953, 5.33], [1.364, 3.148, 11.844], [8.712, 1.345, 8.037], [6.393, 9.87, 11.047], [7.343, 9.203, 6.977], [6.665, 4.953, 6.436], [8.242, 4.234, 12.513], [1.139, 9.95, 5.85], [4.786, 10.23, 11.14], [3.961, 5.539, 9.601], [8.544, 0.18, 9.161], [5.803, 9.532, 7.369], [6.145, 2.661, 7.907], [0.892, 7.412, 6.589], [7.179, 6.339, 8.595], [6.708, 5.864, 11.112], [1.374, 3.811, 9.345], [10.16, 9.05, 11.224], [2.012, 0.276, 8.825], [4.918, 3.121, 5.592], [3.114, 5.051, 10.903], [10.025, 1.533, 5.748], [2.224, 0.809, 10.348], [1.386, 5.13, 15.558], [5.135, 4.51, 9.291], [3.613, 2.255, 6.103], [4.733, 6.944, 9.717], [6.952, 9.927, 12.566], [2.216, 9.857, 22.629], [9.222, 8.186, 23.759], [0.482, 5.749, 22.151], [9.734, 7.894, 17.759], [9.233, 2.784, 21.52], [5.406, 1.615, 16.212], [9.231, 4.76, 22.656], [3.921, 4.651, 18.861], [6.116, 4.784, 16.052], [7.472, 6.941, 23.887], [7.551, 3.921, 20.894], [3.745, 8.955, 20.216], [5.72, 1.794, 23.333], [7.536, 8.586, 14.828], [7.446, 1.382, 21.411], [0.128, 2.862, 17.725], [2.106, 0.746, 19.297], [4.691, 7.435, 18.094], [3.963, 0.458, 23.166], [7.464, 0.458, 23.178], [5.719, 8.194, 23.752], [4.651, 5.983, 15.645], [4.004, 3.859, 21.023], [4.869, 3.666, 17.37], [6.002, 9.675, 19.473], [3.974, 9.38, 24.469], [9.404, 5.449, 19.077], [9.222, 1.79, 23.349], [9.433, 7.648, 19.774], [0.691, 4.722, 18.416], [10.586, 0.27, 19.602], [3.982, 5.753, 22.149], [3.758, 6.368, 20.264], [2.221, 1.794, 23.331], [8.658, 0.436, 14.533], [2.211, 7.287, 21.952], [7.538, 4.946, 18.823], [3.867, 1.375, 21.349], [2.02, 8.448, 17.724], [5.696, 1.877, 19.692], [2.2, 2.907, 21.507], [5.732, 4.766, 22.646], [0.742, 6.34, 20.15], [0.461, 0.456, 23.176], [5.712, 7.286, 21.947], [3.972, 6.939, 23.89], [4.103, 0.924, 17.687], [0.468, 9.376, 24.478], [7.154, 1.01, 17.31], [7.37, 0.676, 19.294], [7.461, 9.379, 24.478], [6.345, 2.987, 15.191], [2.231, 4.764, 22.648], [0.472, 6.935, 23.896], [7.21, 6.198, 17.236], [7.487, 5.75, 22.149], [0.428, 3.846, 21.054], [0.62, 8.888, 20.128], [2.117, 3.907, 16.38], [5.721, 9.859, 22.617], [4.152, 0.339, 19.58], [5.723, 5.258, 19.547], [3.528, 7.388, 16.492], [5.509, 7.689, 19.828], [5.762, 2.829, 21.528], [2.218, 8.189, 23.758], [0.187, 10.626, 17.582], [9.404, 3.576, 14.694], [0.492, 1.362, 21.356], [9.225, 7.283, 21.951], [9.216, 9.853, 22.632], [2.262, 7.682, 19.652], [7.514, 6.886, 20.119], [8.729, 7.158, 15.82], [3.493, 1.612, 15.249], [0.479, 1.392, 15.212], [3.839, 9.124, 15.657], [3.8, 9.997, 13.808], [10.422, 10.292, 14.285], [8.756, 9.644, 19.632], [1.902, 2.458, 13.78], [7.739, 3.67, 17.351], [10.532, 8.835, 15.361], [3.185, 7.973, 13.166], [2.288, 3.458, 19.23], [2.023, 1.768, 17.233], [1.688, 10.346, 13.694], [9.12, 1.794, 19.624], [0.482, 8.957, 17.061], [8.964, 2.21, 16.259], [3.568, 1.499, 12.469], [1.486, 4.628, 14.017], [1.288, 7.44, 13.162], [1.935, 6.663, 15.392], [9.737, 6.184, 13.9]]}, "run_times": ["melt and quench of 2 cells with the learned potential PET-MAD, 64 runs (167 atoms): 2,063 to 5,557 s each on 4 vCPUs (AMD EPYC, Intel Xeon).", "r²SCAN relaxation, 128 runs (167 atoms): 404 to 10,695 s each on 16 vCPUs (AMD EPYC, Intel Xeon).", "HSE06 single point, 3 runs (167 atoms): 471 to 1,102 s each on 16 vCPUs (AMD EPYC, Intel Xeon)."]}